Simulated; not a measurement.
{"formula": "GeSe2", "space_group": "P2_1/c", "property": "point defect", "of": {"defect": "Sb on Ge's site", "site": ["Ge", "4e", 0.1592, 0.5005, 0.2994]}, "method": {"name": "r²SCAN+rVV10 supercell at one k-point, searched from several starting structures in PBEsol, corrected for its size, and set against HSE06's band edges, with the energies of the states that are stable or nearly so from a larger supercell of 192 atoms", "program": "VASP 6.6.1, with our DFT code for the band edges and the permittivity, and pydefect 0.10.1 for the correction", "known_error": "Twenty donors' levels were 0.15 eV from measured ones on average, but the seven deeper than 0.1 eV were 0.4 off and the worst 1.4; formation energies were 0.5 eV off for Schottky and Frenkel pairs, nearly all in halides, and a like calculation of neutral oxygen vacancies was 0.8 eV off; those tests had no larger supercell."}, "notes": ["Only the nearest neighbours are listed, so longer bonds may be left out. An element's sites are numbered in the order in which the structure lists them. HSE06 often makes so wide a gap too narrow, by a few tenths of an eV or, in the widest, by over 2 eV, so levels may lie further from one edge or both than is given, and one just inside the true gap may be missed. The edges' error also passes into the formation energies of charged states, and of those with a shallow or localised carrier.", "The remaining notes are on the crystal's structure and ground state.", "A real form can lie above another if it is made at high pressure or temperature. DFT can also misrank two forms, as r²SCAN puts rutile above anatase, and hcp Co above bcc.", "The gap in r²SCAN+rVV10 is typically 20 to 30% too narrow, by our tests."], "caution": "The crystal's structure or ground state is in some doubt; see the notes after the results.", "values": {"host_band_gap_eV": 2.44, "stable_charges": [1, 0, -1], "transition_levels": [{"charges": "+1/0", "above_valence_band_eV": 1.02, "below_conduction_band_eV": 1.42}, {"charges": "0/-1", "above_valence_band_eV": 1.52, "below_conduction_band_eV": 0.92}], "formation_energy_with_fermi_level_at_valence_band_top_eV": {"+1": -0.07, "0": 0.95, "-1": 2.46}, "formation_energy_with_fermi_level_in_mid_gap_eV": 0.95, "growth_for_these_energies": {"favours_the_defect": "most", "chemical_potentials_from_elements_at_0_K_eV": {"Sb": -0.69, "Ge": -0.83}, "in_equilibrium_with": ["solid Ge₄Se₉ from the Materials Project", "solid Sb₂Se₃ from the Materials Project"]}, "unpaired_electrons": {"+1": 0, "0": 1, "-1": 0}, "capture_of_a_carrier": {"charge_before": 1, "captures": "electron", "zero_phonon_line_eV": 1.42, "relaxation_energy_eV": 0.48, "mean_phonon_energy_meV": 21, "huang_rhys_factor": 22.7, "classical_barrier_to_nonradiative_capture_eV": 0.46, "emission_peak_if_radiative_eV": 0.94, "emission_width_at_300_K_eV": 0.38}}, "structure": {"cell": {"a": 7.035, "b": 16.937, "c": 11.844, "beta": 90.84}, "sites": [["Ge", "4e", 0.1708, 0.1492, 0.2772], ["Ge", "4e", 0.1592, 0.5005, 0.2994], ["Ge", "4e", 0.342, 0.1537, 0.7216], ["Ge", "4e", 0.326, 0.6903, 0.2269], ["Se", "4e", 0.0824, 0.6605, 0.0948], ["Se", "4e", 0.1585, 0.2449, 0.1334], ["Se", "4e", 0.174, 0.0223, 0.1927], ["Se", "4e", 0.2296, 0.116, 0.9019], ["Se", "4e", 0.2774, 0.0358, 0.6195], ["Se", "4e", 0.326, 0.6775, 0.791], ["Se", "4e", 0.3278, 0.6071, 0.3863], ["Se", "4e", 0.4259, 0.1705, 0.4034]], "relaxed_in": "r²SCAN+rVV10", "starting_structure": "a calculated one from the Materials Project"}, "ground_state": {"method": "r²SCAN+rVV10", "program": "our DFT code", "energy_above_hull_meV_per_atom": 9, "magnetic_order": "none"}, "notes_on_the_results": {"notes": ["Charges from +1 to −1 were calculated, in a supercell of 96 atoms whose images lie 13.7 Å apart. There, at one mean-value k-point, away from Γ, VASP relaxed 42 defect structures with PBEsol, and then, with r²SCAN+rVV10, the best at each charge that the defect held. A relaxation stops, often at its first step in the second functional, once it is predicted to gain under 4 meV more in the first or 8 meV in the second, and that gain is counted. One that runs out of steps may have up to 50 meV left. The size correction (after Kumagai and Oba) uses a static permittivity of 5.4 to 9.5 by axis. Each of three sites of Ge had its own search through the charges. The numbers here are for the site Ge2, on which the defect costs least in r²SCAN+rVV10, to within 0.05 eV, at a charge of 0. Of the four sites that Ge has, only three were calculated.", "Aligned by the mean electrostatic potential, HSE06's valence-band top lies 0.29 eV below r²SCAN+rVV10's, and its conduction-band bottom 0.29 eV above r²SCAN+rVV10's, whose gap is 1.86 eV with the supercell's settings. Unless it is said below, a deep level stays put while those edges move, so its depth changes by that edge's shift.", "With r²SCAN+rVV10, VASP also relaxed the states that are stable or nearly so in a larger supercell, of 192 atoms whose images lie 18.3 Å apart, and corrected them likewise. That changed their energies by −0.02 eV at +1, −0.01 eV at 0 and −0.01 eV at −1. The results include those changes, while the structures, the relaxation that follows a capture and any other state's energy are the first cell's. Counting from the valence-band top, the first cell alone gave (+1/0) at 1.01 eV; (0/−1) at 1.52 eV.", "At a charge of +1, it has 4 Se at 2.53 to 2.56 Å, where Ge had 4 Se at 2.38 Å. At a charge of 0, with one unpaired electron and 82% of the atoms' spin on three Se and one Sb, it has 4 Se at 2.59 to 2.68 Å, where Ge had 4 Se at 2.38 Å. At a charge of −1, it has 4 Se at 2.62 to 2.87 Å, where Ge had 4 Se at 2.38 Å, and lies 0.4 Å off the site, and 2 Se atoms have moved 0.7 Å away from the defect's site.", "At a charge of +1 the defect can capture an electron from the conduction-band bottom, which frees 1.42 eV. The atoms then move, by 6.8 amu^½ Å in mass-weighted distance, and give 0.48 eV to phonons, so the emission peaks at 0.94 eV. Of that relaxation, 0.05 eV is the correction for the cell's size, mostly for the ions' polarisation beyond it. The motion and its forces are only those within the cell. By the forces that set off that motion, the phonons' mean energy is 21 meV, and so the Huang–Rhys factor is 23. That makes the band 0.24 eV wide at half its height in the cold, and 0.38 eV at 300 K. The two states' parabolas cross 0.46 eV up, which is the classical barrier to capture without light. Any error in HSE06's gap passes into these energies. Stiff modes rule the phonons' mean energy, so the Huang–Rhys factor is a lower bound. In our tests in GaN, this method's emission peaks were 0.15 to 0.9 eV too low.", "The levels on the other sites are only for information, and are from r²SCAN+rVV10's energies in the first supercell, counted from HSE06's valence-band top. On Ge4 it costs 0.07 eV more in mid-gap, and has (+1/0) unsettled at 0.93 eV; (0/−1) at 1.31 eV. On Ge1 it costs 0.14 eV more in mid-gap, and has (+1/0) unsettled at 0.98 eV; (0/−1) at 1.29 eV.", "With the Fermi level less than 0.07 eV above the valence-band top its energy is below zero, so it would form until it had pushed the Fermi level back.", "The remaining notes are on the crystal's structure and ground state.", "The crystal lies 9 meV per atom above another structure of this formula, one from the Materials Project in space group I-42d, whose strongest bonds, judged by their lengths, form a three-dimensional network."]}, "run_times": {"this_property": ["Our DFT code, r²SCAN single point (48 atoms, 8 k-points): 43 s on 4 vCPUs (AMD EPYC 9R45).", "Our DFT code, r²SCAN single point (48 atoms, 36 k-points): 36 s on 16 vCPUs (AMD EPYC).", "Our DFT code, r²SCAN single point with band energies, 4 runs (48 atoms): from 37 s (8 k-points, bands at 10 k-points) to 62 s (8 k-points, bands at 27 k-points) on 16 vCPUs (Intel Xeon), summing to 3.1 min.", "Our DFT code, HSE06 single point with band energies (48 atoms, 4 k-points, bands at 2 k-points): 50 min on 32 vCPUs (AMD EPYC).", "Our DFT code, r²SCAN DFPT Γ-point phonons, permittivity and Born charges with their ground state (48 atoms, 12 k-points, 30-point k-mesh for the density and further k-points of its own for the field's response): 30 min on 16 vCPUs (Intel Xeon).", "pydefect, finite-size charge corrections, 53 runs: 1 to 5 s each on 4 vCPUs, summing to 2.4 min.", "Its runs, timed or not, include those on the perfect crystal, and any on an element, but not those behind its hull of competing phases."]}}